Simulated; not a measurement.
{"formula": "CaAu2Zn5", "space_group": "Immm", "property": "Mössbauer parameters", "of": {"nucleus": "197Au"}, "method": {"name": "r²SCAN", "program": "dft", "known_error": "Those of linear gold(I) were 11 to 38% too small, and those of square-planar gold(III) up to 1.9 mm/s off, most of all where the measured one is near zero."}, "notes": ["Spin–orbit coupling is left out, which can move the gradients at and beside Au. In our tests it moved some heavy elements' by next to nothing, and Bi's in Bi₂Se₃ by over half.", "Where the asymmetry is near 1, the signs and Vzz's axis say little.", "The line was fitted to shifts from −1.47 to +2.45 mm/s, so one outside that range may be further off."], "structure": {"cell": {"a": 3.814, "b": 7.46, "c": 10.151}, "sites": [["Ca", "2a", 0, 0, 0], ["Au", "4j", 0.5, 0, 0.2432], ["Zn", "2d", 0.5, 0, 0.5], ["Zn", "8l", 0, 0.1903, 0.3679]], "relaxed_in": "r²SCAN", "starting_structure": "a calculated one from the Alexandria database"}, "values": {"sites": {"Au": {"isomer_shift_mm_per_s": null, "quadrupole_splitting_mm_per_s": 1.96, "Vzz_1e21_V_per_m2": 16.7, "asymmetry": 0.82, "Vzz_axis": "along a"}}}, "ground_state": {"method": "r²SCAN", "program": "dft", "energy_above_hull_meV_per_atom": 56, "magnetic_order": "none"}, "notes_on_the_results": {"notes": ["The parameters are for atoms at rest. Velocities are for the γ ray of 77.3 keV. The splitting has the sign of eQVzz, for the ground level's tabulated quadrupole moment Q of +547 mb (Stone, IAEA, INDC(NDS)-0833, 2021).", "At Au the isomer shift comes out as +4.95 mm/s.", "By Löwdin's projections in the DFT code, Au's d orbitals hold 9.76 electrons, and dxy + dx²−y² − (dxz + dyz)/2 − dz² is −0.02, with z along the axis of Vzz. These counts move charge from anions to cations, so they compare only between sites with like neighbours, and to about 0.03 electron. A positive imbalance makes Vzz more positive, but uneven p orbitals, which aren't counted, often outweigh it.", "The isomer shift is against a source in Pt, from the density at the nucleus by a straight line that is fitted to the measured shifts of 12 sites. It misses those by nearly a fifth of their range, so the shift isn't given as a value."]}, "run_times": {"this_property": ["r²SCAN single point with electric field gradients (8 atoms, 3,024 k-points): 57 s on 4 vCPUs (Intel Xeon).", "r²SCAN single point with electric field gradients on a coarser k-mesh as a check (8 atoms, 1,600 k-points): 72 s on 4 vCPUs (Intel Xeon).", "r²SCAN single point (8 atoms, 640 k-points): 34 s on 4 vCPUs (AMD EPYC).", "Together these used 11 vCPU-minutes."]}}